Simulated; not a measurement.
{"formula": "NbCrP", "space_group": "Pnma", "property": "phonon-limited electrical resistivity", "method": {"name": "An attempt at harmonic phonons and their coupling to each spin's electrons by linear response in PBEsol, without spin–orbit coupling, and then at the Boltzmann equation with the spins held as they came out, whose result our own script scales to the converged plasma energies", "program": "dft"}, "notes": ["Magnons and disorder of the spins are left out. They add to the resistivity and mix the two spins' currents, the more so the nearer the ordering temperature is, which isn't calculated here.", "These numbers are for spins that are held in order, which can itself make directions differ. If the real crystal orders only below 300 K, or not at all, then at 300 K its current isn't polarised, and any disordered moments may scatter more than the phonons do.", "It's in PBEsol since we don't run r²SCAN's linear response on magnets.", "The remaining notes are on the crystal's structure and ground state.", "r²SCAN can give a metal moments that are too large, or that the real one lacks, and can choose the wrong order."], "caution": "Some of these results are doubtful; see the notes after them.", "structure": {"cell": {"a": 6.272, "b": 3.529, "c": 7.395}, "sites": [["Nb", "4c", 0.0303, 0.25, 0.1733], ["Cr", "4c", 0.1429, 0.25, 0.5619], ["P", "4c", 0.2693, 0.25, 0.8702]], "relaxed_in": "r²SCAN", "starting_structure": "a calculated one from the Materials Project"}, "values": {"resistivity_300K_microohm_cm": null}, "ground_state": {"method": "r²SCAN", "program": "dft", "energy_above_hull_meV_per_atom": 0, "magnetic_order": "ferromagnetic"}, "notes_on_the_results": {"notes": ["No value is given. PBEsol loses or turns 40% of its moments, so the response would be of another state than the ground state's. Either state may be the real one.", "The run's numbers follow all the same. They may be far off.", "The DFT code relaxed the crystal again in PBEsol, starting from the ground state's magnetic order, where its volume is 3.2% smaller. The moments within its atoms' spheres are 43% below the ground state's, and its net moment is 1.24 μB per formula unit, against the ground state's 1.87. Linear response gave its harmonic phonons and their coupling to each spin's electrons, on a mesh that stands for a supercell 12 Å wide.", "With the spins held as they came out, the Boltzmann equation gives a perfect crystal 65.2 μΩ cm from phonons at 300 K, as the inverse of its mean conductivity. It is 59.9 along a, 68.8 along b and 67.6 along c. The mean free path, weighted by the current, is 2.40 nm. That is so short that a real crystal's resistivity would begin to saturate.", "Carriers, in PBEsol: those of the majority spin have a plasma energy of 1.92 eV and 0.52 states per eV per atom, with λ = 0.66 and λ_tr = 0.67. Those of the minority have a plasma energy of 2.60 eV and 0.31 states per eV per atom, with λ = 0.58 and λ_tr = 0.59. λ_tr counts each collision by how much it turns the current.", "By Ziman's formula, each spin's conductivity goes as its plasma energy squared over λ_tr. If only phonons scatter, and no collision flips a spin, the current's spin polarisation is then −35% in the mean over directions, and runs from −59% to −15% with the direction.", "By Drude's formula, the resistivity is scaled from the plasma energies on the Fermi surface's mesh to the converged ones. On half as many points along each axis of that mesh, it differs by up to 3%. For any spin that carries much of the current, the full mesh's density of states is within 3% of the converged one. The phonons' own mesh wasn't refined. At q = (0, 0, 0.5), q = (0, 0.5, 0.5), q = (0.5, 0, 0) and q = (0.5, 0.5, 0) in the reciprocal axes of the cell that is given, where a distortion would double the primitive cell, the phonons are merely interpolated, so an instability there could be missed."], "on_the_method": {"known_error": "It leaves out magnons and disorder of the spins, and in our tests it gave 0.24 to 0.79 times the measured resistivities of seven magnets that are ordered at 300 K, and Fe's current a polarisation of 21%, against 77% measured in a film (arXiv:2412.20531). Those runs had passed the checks that this one failed."}}, "run_times": {"this_property": ["PBEsol single point (12 atoms, 60 k-points, spin-polarised): 10 s on 4 vCPUs (Intel Xeon).", "PBEsol single point (12 atoms, 540 k-points, spin-polarised): 11 s on 16 vCPUs (AMD EPYC).", "PBEsol relaxation (12 atoms, 240 k-points, spin-polarised, 6 steps): 12 s on 16 vCPUs (AMD EPYC).", "PBEsol DFPT electron–phonon coupling with its ground state and Boltzmann resistivity (12 atoms, 216 k-points, 8-point q-mesh, 4,096-point fine k- and q-mesh, spin-polarised): 42 min on 60 vCPUs (Intel Xeon).", "Together these used 43 vCPU-hours."]}}